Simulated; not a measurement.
{"material": "AlN with Zn on 12.5% of the cation sites and Mo on 4.17% of the cation sites, stress-free", "wanted": "its permittivity, stiffness and piezoelectric constants", "series": ["AlN with 3n Zn on cation sites and n Mo on cation sites, in a cell of 48 formula units, stress-free: the number n changes"], "method": "Plane-wave PAW DFT in our DFT code, at 0 K, in a neutral periodic cell of 48 formula units, Al40Zn6Mo2N48, with a smooth cutoff centred at 570 eV (510 in HSE06). Structures were searched with the learned potential PET-MAD, and relaxed on the forces of r²SCAN+rVV10. The cations are in one fixed quasi-random arrangement. The cell's a and c are relaxed, and it keeps its hexagonal shape. Values in r²SCAN, PBEsol, LDA and HSE06 are each relaxed again in that functional, on its own lattice. Gaps are between the last filled and the first empty level on four k-points that include Γ, after a search for lower electronic states. Optical permittivities and Born charges are by perturbation theory, on k-points that our DFT code refines. The ions' harmonic response, the stiffness and the Berry phases are by finite differences on the k-point (¼, ¼, ¼), and in HSE06 on those four points.", "definitions": "Permittivities are relative and at fixed strain, stiffnesses are at fixed field, and piezoelectric constants are the proper ones. All are those of one domain, with no part from moving walls, hopping defects or a change of phase. Axis 3 is c, from a cation to the anion that it bonds along c, and the tensors are averaged about it. d33f = e33/C33 and e31f = e31 − e33·C13/C33 are a clamped film's, kt² = e33²/(e33² + ε₀·ε33·C33), and the sound speed is the longitudinal one at open circuit. The effective polar frequency is that at which one vibration with all the Born charges' strength would give the ions' part of the permittivity. The shifts are means along axis 3, for a field or a strain along it, and linearity is tested only there. Coordinations are Hoppe's effective ones.", "known_errors": ["Mean errors of r²SCAN+rVV10 against measurements at room temperature, with marks that were set beforehand: undoped wurtzites' stiffness, 5% on 15 values (mark 10%); undoped wurtzites' piezoelectric constants, 17% on 6 values (mark 20%); undoped wurtzites' static permittivity, 8% on 5 values (mark 15%); AlScN's stiffness, 5% on 14 values (mark 10%) and 8% on 6 changes with doping (mark 50%); AlScN's piezoelectric constants e, 10% on 11 values (mark 20%) and 22% on 2 changes with doping (mark 50%); AlScN's piezoelectric constants d, 13% on 7 values (mark 30%); d33 in wurtzite alloys other than AlScN, 57% on 4 values (mark 30%), which misses; their gain in d33, 37% on 6 changes with doping (mark 50%); AlN alloys' coupling, 36% on 7 values (mark 30%) and 65% on 2 changes with doping (mark 50%), which misses; AlN alloys' sound speed, 6% on 5 values (mark 7%) and 20% on 3 changes with doping (mark 50%); AlN alloys' static permittivity, 19% on 8 values (mark 20%); wurtzites' optical permittivity, 12% on 11 values (mark 10%) and 37% on 5 changes with doping (mark 50%), which misses.", "For AlN and its alloys alone, the sizes were off by these amounts: static permittivity −35 to +15% (9 values); constants e −13 to +24% (14 values); constants d −22 to +28% (9 values); coupling −4 to +94% (7 values); stiffness −16 to +14% (19 values); optical permittivity −6 to −3% (3 values).", "Most alloys' measured values are films' or resonators', and laboratories differ by up to about half, so that error may not all be the method's. Strained films, GaN's piezoelectric constants and hosts other than AlN, GaN and ZnO weren't checked against measurements.", "Against denser k-meshes, in three alloys, the semilocal permittivities, stiffnesses and e33 moved by 0.2% at most, and the shears' e by under 2%.", "In 8 polar cells VASP, along our DFT code's patterns of shifts, differed on average by 12.6% in the ions' part of ε33, 1.2% in e33 and 0.3% in C33.", "In 12 nitride alloys, the standard deviation between two or three quasi-random arrangements was 0 to 8% in e33, 1 to 12% in d33f and 0 to 5% in ε33."], "doubts": ["Some of these results are doubtful; see the notes after them."], "phases": {"wurtzite": {"static_permittivity_33": {"r²SCAN+rVV10": 11.76, "r²SCAN": 11.79, "PBEsol": 12.8, "LDA": 12.54, "HSE06": 11.48}, "static_permittivity_11": {"r²SCAN+rVV10": 9.31, "r²SCAN": 9.34, "PBEsol": 10.03, "LDA": 9.82, "HSE06": 9.08}, "optical_permittivity_33": {"r²SCAN+rVV10": 5.5, "r²SCAN": 5.46, "PBEsol": 6.13, "LDA": 6.11, "HSE06": 4.96}, "optical_permittivity_11": {"r²SCAN+rVV10": 5.0, "r²SCAN": 4.97, "PBEsol": 5.53, "LDA": 5.48, "HSE06": 4.64}, "e33_C_per_m2": {"r²SCAN+rVV10": 1.58, "r²SCAN": 1.51, "PBEsol": 1.68, "LDA": 1.78, "HSE06": 1.53}, "e31_C_per_m2": {"r²SCAN+rVV10": -0.57, "r²SCAN": -0.54, "PBEsol": -0.61, "LDA": -0.65, "HSE06": -0.54}, "e15_C_per_m2": {"r²SCAN+rVV10": -0.28, "r²SCAN": -0.26, "PBEsol": -0.3, "LDA": -0.32, "HSE06": -0.27}, "d33_pm_per_V": {"r²SCAN+rVV10": 6.6, "r²SCAN": 6.3, "PBEsol": 7.9, "LDA": 8.1, "HSE06": 6.5}, "d31_pm_per_V": {"r²SCAN+rVV10": -2.6, "r²SCAN": -2.4, "PBEsol": -3.1, "LDA": -3.2, "HSE06": -2.5}, "d15_pm_per_V": {"r²SCAN+rVV10": -2.7, "r²SCAN": -2.5, "PBEsol": -3.2, "LDA": -3.3, "HSE06": -2.6}, "d33f_pm_per_V": {"r²SCAN+rVV10": 4.88, "r²SCAN": 4.66, "PBEsol": 5.63, "LDA": 5.72, "HSE06": 4.78}, "e31f_C_per_m2": {"r²SCAN+rVV10": -1.1, "r²SCAN": -1.03, "PBEsol": -1.22, "LDA": -1.31, "HSE06": -1.06}, "thickness_coupling_kt2_percent": {"r²SCAN+rVV10": 6.9, "r²SCAN": 6.3, "PBEsol": 7.7, "LDA": 8.4, "HSE06": 6.7}, "C33_GPa": {"r²SCAN+rVV10": 324, "r²SCAN": 324, "PBEsol": 298, "LDA": 312, "HSE06": 320}, "C11_GPa": {"r²SCAN+rVV10": 363, "r²SCAN": 361, "PBEsol": 338, "LDA": 355, "HSE06": 361}, "C12_GPa": {"r²SCAN+rVV10": 138, "r²SCAN": 134, "PBEsol": 133, "LDA": 142, "HSE06": 136}, "C13_GPa": {"r²SCAN+rVV10": 109, "r²SCAN": 106, "PBEsol": 108, "LDA": 115, "HSE06": 108}, "C44_GPa": {"r²SCAN+rVV10": 103, "r²SCAN": 104, "PBEsol": 94, "LDA": 98, "HSE06": 105}, "sound_speed_along_c_km_per_s": {"r²SCAN+rVV10": 9.61, "r²SCAN": 9.59, "PBEsol": 9.28, "LDA": 9.41, "HSE06": 9.55}, "gap_eV": {"r²SCAN+rVV10": 0.59, "r²SCAN": 0.61, "PBEsol": 0.47, "LDA": 0.42, "HSE06": 1.64}, "lattice_constants_A": {"r²SCAN+rVV10": [3.141, 5.011], "r²SCAN": [3.145, 5.02], "PBEsol": [3.148, 5.018], "LDA": [3.122, 4.975], "HSE06": [3.144, 5.011]}, "what_explains_them_in_r²SCAN+rVV10": {"c_over_a": 1.596, "mean_u": 0.3829, "least_and_most_buckling_of_a_column_A": [0.48, 0.66], "volume_per_cation_site_A3": 21.4, "density_g_per_cm3": 3.776, "by_element": {"Al": {"coordination": 3.9, "bond_A": 1.886, "bader_charge_e": 2.5, "born_charge_11_33_e": [2.61, 2.76], "shift_against_N_pm_per_MV_per_cm": 0.25, "shift_against_N_pm_per_percent_of_strain": 0.93}, "Zn": {"coordination": 3.9, "bond_A": 2.02, "bader_charge_e": 1.1, "born_charge_11_33_e": [1.82, 2.01], "shift_against_N_pm_per_MV_per_cm": 0.34, "shift_against_N_pm_per_percent_of_strain": 1.04}, "Mo": {"coordination": 3.9, "bond_A": 1.867, "bader_charge_e": 2.26, "born_charge_11_33_e": [3.29, 4.36], "shift_against_N_pm_per_MV_per_cm": 0.25, "shift_against_N_pm_per_percent_of_strain": 2.11}, "N": {"coordination": 3.9, "bond_A": 1.898, "bader_charge_e": -2.31, "born_charge_11_33_e": [-2.54, -2.74]}}, "largest_shear_stress_that_the_held_shape_leaves_GPa": 0.2, "effective_polar_frequency_11_33_per_cm": [614, 545], "ions'_part_of_the_permittivity_33": {"linear": 6.27, "between fields of ±1 MV/cm": 6.26}, "with_the_ions_clamped": {"e33_C_per_m2": -0.53, "C33_GPa": 449}, "ions'_part_of_e33_C_per_m2": {"linear": 2.11, "between strains of ±0.5%": 2.11}}}}, "changes": {"from": "AlN, stress-free", "the wurtzite phase's static permittivity along c": {"r²SCAN+rVV10": 2.61, "r²SCAN": 2.62, "PBEsol": 3.01, "LDA": 3.01, "HSE06": 2.33, "methods_agree_on_the_sign": "yes"}, "the wurtzite phase's e33, in C/m²": {"r²SCAN+rVV10": 0.07, "r²SCAN": 0.05, "PBEsol": 0.09, "LDA": 0.14, "HSE06": 0.0, "methods_agree_on_the_sign": "too close to tell"}, "the wurtzite phase's d33 with its plane clamped, in pm/V": {"r²SCAN+rVV10": 0.96, "r²SCAN": 0.85, "PBEsol": 1.15, "LDA": 1.29, "HSE06": 0.76, "methods_agree_on_the_sign": "yes"}, "the wurtzite phase's thickness coupling kt², in %": {"r²SCAN+rVV10": 0.1, "r²SCAN": -0.1, "PBEsol": 0.1, "LDA": 0.5, "HSE06": -0.4, "methods_agree_on_the_sign": "no"}, "the wurtzite phase's C33, in GPa": {"r²SCAN+rVV10": -60, "r²SCAN": -60, "PBEsol": -56, "LDA": -59, "HSE06": -61, "methods_agree_on_the_sign": "yes"}}, "r²SCAN+rVV10_structure_of_the_wurtzite_phase": {"cell_A": [[9.422, 0.0, 0.0], [0.0, 10.879, 0.0], [0.0, 0.0, 10.022]], "fractional_positions": {"Al": "0.0072 0.0027 0.0046; 0.1649 0.2514 0.0031; 0.9992 0.1659 0.2526; 0.1637 0.4154 0.2515; 0.0016 0.0001 0.4991; 0.1653 0.2512 0.4983; 0.0000 0.1657 0.7496; 0.1593 0.4129 0.7516; 0.0020 0.5016 0.0013; 0.1663 0.7487 0.0043; 0.0035 0.6666 0.2498; 0.1651 0.9143 0.2520; 0.0002 0.5011 0.4989; 0.1658 0.7518 0.4997; 0.0024 0.6683 0.7496; 0.1653 0.9159 0.7498; 0.3251 0.0018 0.0027; 0.4928 0.2494 0.0075; 0.3291 0.1669 0.2529; 0.5000 0.4166 0.2520; 0.4986 0.2483 0.4897; 0.3250 0.1625 0.7522; 0.3249 0.5021 0.0075; 0.4993 0.7381 0.0052; 0.4877 0.9113 0.2557; 0.5022 0.7506 0.5013; 0.4989 0.9181 0.7395; 0.8416 0.2549 0.0049; 0.6689 0.1749 0.2539; 0.6680 0.9981 0.4974; 0.8355 0.2514 0.4995; 0.6724 0.1647 0.7430; 0.8402 0.4162 0.7476; 0.6739 0.5016 0.0038; 0.8362 0.7406 0.0051; 0.8444 0.9102 0.2541; 0.6694 0.5013 0.4903; 0.8349 0.7474 0.4986; 0.6687 0.6752 0.7484; 0.8370 0.9153 0.7392", "Zn": "0.3310 0.9989 0.5000; 0.3335 0.6669 0.2529; 0.3305 0.5039 0.4812; 0.3314 0.6791 0.7499; 0.8346 0.4200 0.2533; 0.6649 0.6660 0.2532", "Mo": "0.4999 0.4149 0.7445; 0.6677 0.9993 0.9974", "N": "0.9993 0.0016 0.1905; 0.1633 0.2473 0.1902; 0.9984 0.1657 0.4428; 0.1548 0.4118 0.4394; 0.9991 0.0020 0.6918; 0.1650 0.2489 0.6916; 0.9998 0.1661 0.9397; 0.1657 0.4148 0.9389; 0.0097 0.5046 0.1855; 0.1576 0.7561 0.1877; 0.9994 0.6655 0.4407; 0.1555 0.9143 0.4373; 0.0020 0.5015 0.6921; 0.1549 0.7567 0.6881; 0.0003 0.6663 0.9381; 0.1650 0.9166 0.9412; 0.3312 0.0022 0.1902; 0.5002 0.2454 0.1919; 0.3317 0.1766 0.4388; 0.5116 0.4111 0.4427; 0.3327 0.0000 0.7065; 0.4994 0.2450 0.6919; 0.3325 0.1681 0.9424; 0.4999 0.4133 0.9347; 0.3329 0.4842 0.1899; 0.5020 0.7617 0.1825; 0.3344 0.6787 0.4532; 0.5115 0.9150 0.4383; 0.3372 0.4871 0.7027; 0.5111 0.7578 0.6916; 0.3322 0.6641 0.9501; 0.5034 0.9202 0.9414; 0.6677 0.0012 0.1812; 0.8339 0.2385 0.1875; 0.6684 0.1648 0.4423; 0.8339 0.4163 0.4583; 0.6690 0.0013 0.6930; 0.8331 0.2498 0.6931; 0.6650 0.1670 0.9396; 0.8346 0.4160 0.9371; 0.6562 0.4927 0.1827; 0.8433 0.7542 0.1873; 0.6686 0.6660 0.4561; 0.8337 0.9169 0.4420; 0.6657 0.5021 0.6952; 0.8362 0.7510 0.6917; 0.6689 0.6656 0.9377; 0.8326 0.9172 0.9394"}}, "notes_on_the_results": {"doubts": ["In r²SCAN+rVV10, PBEsol and LDA the wurtzite phase's gap is under 0.6 eV, where a functional's error in the gap can weigh heavily on the responses."]}, "run_times": ["one phase's search with PET-MAD, and its r²SCAN+rVV10 relaxations in our DFT code, 2 runs (96 atoms): 177 to 213 s each on 8 vCPUs (Intel Xeon).", "r²SCAN+rVV10 relaxations and responses to fields and strains, for 1 phase, in our DFT code (96 atoms): 1,883 s on 16 vCPUs (Intel Xeon).", "the phases relaxed again in r²SCAN, in our DFT code, with steps from PET-MAD (96 atoms): 63 s on 8 vCPUs (Intel Xeon).", "r²SCAN relaxations and responses to fields and strains, for 1 phase, in our DFT code (96 atoms): 796 s on 16 vCPUs (AMD EPYC).", "the phases relaxed again in PBEsol, in our DFT code, with steps from PET-MAD (96 atoms): 33 s on 8 vCPUs (Intel Xeon).", "PBEsol relaxations and responses to fields and strains, for 1 phase, in our DFT code (96 atoms): 894 s on 16 vCPUs (Intel Xeon).", "the phases relaxed again in LDA, in our DFT code, with steps from PET-MAD (96 atoms): 46 s on 8 vCPUs (Intel Xeon).", "LDA relaxations and responses to fields and strains, for 1 phase, in our DFT code (96 atoms): 851 s on 16 vCPUs (Intel Xeon).", "HSE06 relaxations and responses to fields and strains, for 1 phase, in our DFT code (96 atoms): 3,343 s on 16 vCPUs (AMD EPYC)."]}